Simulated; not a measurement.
{"step": "Mo(NH3)F3* → Mo(NH2)(HF)F2*", "face": "β-Mo₂N(001)", "about": "Part of a network of reactions for the thermal atomic layer deposition of Mo2N on itself. The slab was cut from the crystal at rev-vdW-DF2's lattice (a = 4.244, c = 7.987 Å), and is 10.3 Å thick, with its lowest 67% of atoms held and Mo and N outermost. In rev-vdW-DF2 it had the lowest surface energy of 12 endings with the film's own formula, of 8 low-index faces that aren't polar, each in its smallest cell. In rev-vdW-DF2's tests of this slab with Cl, CO and an adatom, a finer k-mesh than the energies' moved an energy of adsorption by up to 0.03 eV (1.3%), a wider cell (where the site was the same) by 0.01 eV (0.4%), and more held layers by 0.01 eV (0.6%), where the percentages are of those energies' mean size. In rev-vdW-DF2 3.5% of the bulk crystal's phonon modes are imaginary, down to 125i cm⁻¹, so it may distort, though this slab didn't. By that functional's static energies this ending would take up more N wherever the film is stable, so a lone fragment here binds to a face that would probably be partly covered. Vibrations are taken on a rigid slab, so by the reduced mass the stretch of a bond to one of its N, other than H's, can be a quarter or more too low. The film is taken to be this form of the crystal, though it may grow in another, or be amorphous.", "method": "Plane-wave PAW DFT in our DFT code. rev-vdW-DF2 made the structures and vibrations, from starts that learned potentials proposed, and r²SCAN+rVV10, optB88-vdW and RPBE are single points on those structures. optB88-vdW is close kin to rev-vdW-DF2, so their agreement shows little, and RPBE has no dispersion, so it binds large fragments too weakly. A star marks what is adsorbed. Each fragment is alone in its cell on a clean face, where a film that grows is crowded and rough. Energies are electronic, with no zero-point energy unless they say so. The slab is Mo72N36, with its lowest 72 atoms held, in a cell of 1.08 nm² by 27.5 Å, with a dipole correction. Its k-mesh is 2×2 shifted for structures and 3×3 shifted for energies, which are extrapolated from a Gaussian smearing of 0.2 eV. Each energy had a search for lower electronic states. rev-vdW-DF2's also tested for a magnet, and the other methods have spin only where it found one. Wavenumbers are with the slab held still, so by the reduced mass the stretch of a bond to one of its atoms is too low, by up to about half where that atom is much the lighter. Reactants and products are each at their lowest found, and apart, from runs that aren't among those timed here. Atoms count as bonded within 1.22 times the sum of their covalent radii plus 0.1 Å, and hollows of different stacking aren't told apart.", "search": "The learned potential PET-MAD began 18 scans and 40 guesses with the bonds half made, and refined the lowest, which it also tried at 24 other places. Another learned potential climbed from 32 copies of the lowest tops. DFT tried 2 of the lowest paths, and a lower one may exist. Moves between sites and conformers are taken to be faster than the step. One calculator jumped between all these structures, which is the likely cause of any warning on its trajectory's energy.", "known_errors": ["Against 15 barriers of small molecules on Ru, Rh, Ir and NiAl, derived from measurements (three are those of functionals that match molecular beams, one of them RPBE), the mean absolute error was 0.41 eV (46% of the mean size) in rev-vdW-DF2, 0.50 (55%) in r²SCAN+rVV10, 0.35 (39%) in optB88-vdW and 0.16 (18%) in RPBE. On average rev-vdW-DF2 put the 7 from the gas 0.56 eV (77%) too low, the 5 splittings on the surface 0.29 eV (31%) too low and the 3 recombinations 0.28 eV (22%) too high. In rev-vdW-DF2, 29 differences between them of over 0.2 eV (0.87 on average) were 58% off, and 86% had the right sign. So rev-vdW-DF2 missed our pass mark (0.2 eV and 25%, with differences under 50% off and 85% right in sign). RPBE met it. Trends between faces are barely tested. No measured case had a halogen, a precursor or a large ligand, or was on Mo or a silicide.", "In all 26 whole reactions that were checked against tabulated enthalpies (of metal halides, carbonyls and RuO₄), all four methods put the way from the gaseous precursor to the film too far uphill, by a mean 1.6 to 1.9 eV a molecule (47% to 57% of the mean size). Their spread doesn't show this error, and how it's shared among the steps is unknown.", "A random 162 steps were searched again on PET-MAD alone, about three times as hard and from another seed. In rev-vdW-DF2 its top was over 0.1 eV lower (about 14% of a typical barrier) in 24, and that much higher in 11. Only 10 of the lower ones were converged saddles that lead to the products, and those were at most 0.5 eV lower.", "As a test of the program alone, VASP made r²SCAN+rVV10 single points on the same structures for 1099 steps of smaller fragments without spin. Its barriers differed from our DFT code's by a mean 0.004 eV (0.6% of their mean size), and by at most 0.03."], "outcome": "The top is a saddle that was converged on DFT's forces, with a negative curvature along its mode. DFT relaxations from its two sides gave the structures before and after it. Those could stop at 0.05 eV/Å, so either may be a shelf and no true minimum.", "top_above_the_reactants_eV": {"rev-vdW-DF2": 1.08, "r²SCAN+rVV10": 1.17, "optB88-vdW": 1.15, "RPBE": 1.15, "range": "0.09 eV, 8% of their mean size (0.09 eV without RPBE)"}, "reaction_energy_eV": {"rev-vdW-DF2": 0.92, "r²SCAN+rVV10": 1.02, "optB88-vdW": 0.97, "RPBE": 0.97, "range": "0.10 eV, 10% of their mean size (0.10 eV without RPBE)", "signs": "agree"}, "rates": {"about": "By transition-state theory, at kT/h over the highest in free energy of the top and the two sides, with no tunnelling, diffusion or count of equivalent paths. Where two fragments meet, a constant is per site, and is to be multiplied by both coverages. The adsorbate's atoms vibrate harmonically on a rigid slab, with imaginary modes and those under 50 cm⁻¹ raised to that, which understates the entropy of what is loosely bound.", "°C": [200, 300, 400], "forward": {"rev-vdW-DF2_zero_point_change_to_the_top_eV": -0.12, "rev-vdW-DF2_prefactor_over_the_top_at_300_°C_per_s": "5.7e+11", "log10_rate_constant_per_s": {"rev-vdW-DF2": [1.6, 3.3, 4.6], "r²SCAN+rVV10": [0.6, 2.6, 3.9], "optB88-vdW": [0.8, 2.7, 4.1], "RPBE": [0.8, 2.7, 4.0], "range": [1.0, 0.7, 0.7], "range_without_RPBE": [1.0, 0.7, 0.7]}}, "backward": {"rev-vdW-DF2_zero_point_change_to_the_top_eV": -0.07, "rev-vdW-DF2_prefactor_over_the_top_at_300_°C_per_s": "1.9e+12", "log10_rate_constant_per_s": {"rev-vdW-DF2": [11.4, 11.5, 11.6], "r²SCAN+rVV10": [11.5, 11.6, 11.7], "optB88-vdW": [11.1, 11.3, 11.4], "RPBE": [11.0, 11.2, 11.4], "range": [0.5, 0.4, 0.3], "range_without_RPBE": [0.4, 0.3, 0.3]}}}, "in_rev-vdW-DF2": {"apart": {"Mo(NH3)F3*": "Mo to 4 Mo; F to 1 Mo (×3)", "Mo(NH2)(HF)F2*": "Mo to 4 Mo; F to 1 Mo (×2); N to 1 Mo"}, "along_the_path": {"before": {"eV_against_the_top_on_the_structures_mesh": -0.4, "parting_N5–H6_Å": 1.03, "forming_F2–H6_Å": 2.09, "bonded": "Mo to 4 Mo; F to 1 Mo (×2); N to 1 Mo"}, "top": {"eV_against_the_top_on_the_structures_mesh": 0.0, "parting_N5–H6_Å": 1.41, "forming_F2–H6_Å": 1.1, "bonded": "Mo to 4 Mo; F to 1 Mo (×2); N to 1 Mo"}, "after": {"eV_against_the_top_on_the_structures_mesh": -0.02, "parting_N5–H6_Å": 1.73, "forming_F2–H6_Å": 0.99, "bonded": "Mo to 4 Mo; F to 1 Mo (×2); N to 1 Mo"}}, "at_the_top": {"bonds_to_the_slab_Å": {"Mo1–Mo(s)": [2.33, 2.73, 2.76, 2.95], "F3–Mo(s)": [2.04], "F4–Mo(s)": [2.1], "N5–Mo(s)": [2.28]}, "own_bonds_Å": {"Mo1–F2": 2.21, "Mo1–F3": 2.36, "Mo1–F4": 2.04, "Mo1–N5": 2.19, "Mo1–H6": 2.12, "F2–H6": 1.1, "N5–H7": 1.03, "N5–H8": 1.03}, "bader_charge_e": -0.89, "bader_charges_e": {"Mo1": 1.06, "F2": -0.7, "F3": -0.7, "F4": -0.68, "N5": -1.22, "H6": 0.6, "H7": 0.37, "H8": 0.38}, "work_function_eV": {"clean": 4.15, "with_it": 4.51}, "d_band_centre_of_the_bonded_atoms_when_clean_eV": -0.3, "largest_move_of_a_slab_atom_Å": 0.27, "wavenumbers_cm-1": "416i 71 106 138 152 171 180 185 207 222 333 365 409 462 489 548 710 742 876 1222 1477 1738 3297 3390", "structure_Å": "Mo1 0.00 0.00 1.50; F2 0.08 0.60 3.63; F3 -1.70 -1.60 1.82; F4 1.29 -1.55 1.84; N5 -1.61 1.37 2.05; H6 -0.78 1.09 3.15; H7 -1.62 2.40 2.13; H8 -2.52 1.01 2.34; Mo(s) -1.72 -1.67 -0.22; Mo(s) 1.18 1.21 -0.10; Mo(s) -1.71 1.26 -0.22; Mo(s) 1.24 -1.74 -0.25"}}, "run_times": ["a search for a fragment's poses with the learned potential PET-MAD (116 atoms): 1,133 s on 16 vCPUs (AMD EPYC).", "a search for a step's saddles with the learned potential PET-MAD (116 atoms): 2,922 s on 16 vCPUs (AMD EPYC).", "rev-vdW-DF2 search for a saddle and its ends in our DFT code, with the learned potential PET-MAD choosing the steps, 2 runs (116 atoms): 735 to 9,999 s each on 16 vCPUs (Intel Xeon).", "rev-vdW-DF2 relaxation of a slab in our DFT code (108 atoms): 56 s on 16 vCPUs (AMD EPYC).", "rev-vdW-DF2 single point on a slab in our DFT code, with a search for lower electronic states, 2 runs (108 atoms): 31 to 1,487 s each on 16 vCPUs (AMD EPYC, Intel Xeon).", "r²SCAN+rVV10 single point on a slab in our DFT code, with a search for lower electronic states, 2 runs (108 to 116 atoms): 227 to 253 s each on 16 vCPUs (AMD EPYC, Intel Xeon).", "optB88-vdW single point on a slab in our DFT code, with a search for lower electronic states, 2 runs (108 to 116 atoms): 76 to 95 s each on 16 vCPUs (AMD EPYC, Intel Xeon).", "RPBE single point on a slab in our DFT code, with a search for lower electronic states, 2 runs (108 to 116 atoms): 122 to 326 s each on 16 vCPUs (Intel Xeon).", "searches for saddles and their ends with a learned potential, and not DFT (116 atoms): 57 s on one shared H100.", "rev-vdW-DF2 single point on a slab in our DFT code, with a search for lower electronic states (116 atoms): 241 s on 32 vCPUs (AMD EPYC).", "rev-vdW-DF2 force constants of an adsorbate by finite differences in our DFT code, 2 runs (116 atoms): 899 to 1,015 s each on 16 vCPUs (AMD EPYC, Intel Xeon)."]}